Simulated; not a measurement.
{"formula": "CaGeO3", "space_group": "I4_1/a", "property": "point defect", "of": {"defect": "Cl on O's site", "site": ["O", "16f", 0.0677, 0.3332, 0.0331]}, "method": {"name": "HSE06 supercell at one k-point, with the atoms held where r²SCAN left them after a search in PBEsol, and corrected for its size", "program": "VASP 6.6.1, with our DFT code for the band gap and the permittivities, and pydefect 0.10.1 for the correction"}, "notes": ["Only the nearest neighbours are listed, so longer bonds may be left out.", "The remaining notes are on the crystal's structure and ground state.", "The measured crystal that matches it was made under high pressure, and may be only metastable at normal pressure.", "The gap in r²SCAN is typically 20 to 30% too narrow, by our tests."], "caution": "Some of these results are doubtful; see the notes after them.", "structure": {"origin_choice": 2, "cell": {"a": 12.519, "c": 12.363}, "sites": [["Ca", "8c", 0, 0, 0], ["Ca", "8e", 0, 0.25, 0.373], ["Ca", "16f", 0.1244, 0.0034, 0.2473], ["Ge", "4a", 0, 0.25, 0.125], ["Ge", "4b", 0, 0.25, 0.625], ["Ge", "8d", 0, 0, 0.5], ["Ge", "16f", 0.1266, 0.0148, 0.7429], ["O", "16f", 0.0305, 0.0666, 0.8292], ["O", "16f", 0.0406, 0.1468, 0.5346], ["O", "16f", 0.0423, 0.4569, 0.3606], ["O", "16f", 0.0677, 0.3332, 0.0331], ["O", "16f", 0.1391, 0.4739, 0.5563], ["O", "16f", 0.1717, 0.0384, 0.0503]], "relaxed_in": "r²SCAN", "starting_structure": "a measured one from the Crystallography Open Database"}, "values": {"host_band_gap_eV": 4.58, "stable_charges": null, "transition_levels": [{"charges": "+1/-1", "above_valence_band_eV": null, "below_conduction_band_eV": null}]}, "ground_state": {"method": "r²SCAN", "program": "our DFT code", "energy_above_hull_meV_per_atom": 0, "magnetic_order": "none"}, "notes_on_the_results": {"notes": ["Charges from +1 to −1 were calculated, in a supercell of 80 atoms whose images lie 10.8 Å apart. There, at one mean-value k-point, away from Γ, VASP relaxed twelve defect structures with PBEsol, and then, with r²SCAN, the best at each charge that the defect held. A relaxation stops, often at its first step in the second functional, once it is predicted to gain under 4 meV more in the first or 8 meV in the second, and that gain is counted. One that runs out of steps may have up to 50 meV left. The size correction (after Kumagai and Oba) uses a static permittivity of 10.0 to 10.4 by axis. Of three sites it is on the one that is lowest at a charge of +1, by 0.21 and 0.89 eV in PBEsol. Its other charges were started only there, and on another site its levels may differ. Of the six sites that O has, only three were calculated.", "VASP then ran HSE06 on three of the defect's structures and on the perfect cell, with the atoms held. Those are the states that were stable in r²SCAN or might become so, and the hybrid hasn't tested any other charge. The valence-band top is the perfect cell's highest level, moved by r²SCAN's step from its k-point to the true top, and the gap of 4.6 eV is HSE06's by our DFT code.", "As the Fermi level rises through the gap, the defect's charge seems to go from +1 to −1. (+1/−1) isn't settled: at a charge of 0, the study in r²SCAN, with self-interaction taken out, traps its electron, and the hybrid binds it less than that study does, and by under 0.6 eV if at all, on a structure from that study. Whatever that state's energy, the charges +1 and −1 cross 4.39 eV above the valence-band top and 0.18 eV below the conduction-band bottom, so the donor level is at least that deep. The charge of −1 may not be stable at all, since the state at a charge of 0 may lie lower.", "Counting from the valence-band top, the study from r²SCAN's energies, in the same gap, has (+1/0) at 4.20 eV; (0/−1) unsettled at 4.43 eV. That study's energy at a charge of 0 isn't plain r²SCAN's, whose self-interaction tends to spread a carrier. The trapped electron's energy is taken from its orbital, as calculated in the same structure without that carrier. Not all of that study's levels are settled.", "At a charge of +1, it has 1 Ge at 2.23 Å and 3 Ca at 2.61 to 2.69 Å, where O had 1 Ge at 1.76 Å and 3 Ca at 2.29 to 2.35 Å. At a charge of −1, it has 3 Ca at 2.58 to 2.62 Å, 6 O at 2.83 to 3.12 Å and 1 Ge at 2.84 Å, where O had 1 Ge at 1.76 Å, 3 Ca at 2.29 to 2.35 Å and 6 O at 2.69 to 3.06 Å, and lies 0.3 Å off the site, and one Ge atom has moved 1.2 Å away from the defect's site.", "With self-interaction taken out, the study in r²SCAN traps an electron 0.38 eV from the conduction-band bottom, at a charge of 0. Methods can differ by half an eV or more on such a carrier, even on one structure.", "At a charge of −1 the extra electrons spread widely from each of the search's usual starting structures that settled in PBEsol, whose conduction band lies too low. So three distorted starting structures were relaxed again at a k-point where that band lies 0.61 eV higher. The lowest structure that kept those electrons localised was relaxed in r²SCAN at the usual k-point, and kept them there too.", "These further numbers aren't settled. A state at a charge of 0 isn't counted, since a carrier is bound less than in r²SCAN with its self-interaction taken out. If it is counted, then by HSE06's own states, at +1, 0 and −1, (+1/0) lies 0.22 eV inside the conduction band.", "HSE06 often makes so wide a gap too narrow, by a few tenths of an eV or, in the widest, by over 2 eV, so levels may lie further from one edge or both than is given, and one just inside the true gap may be missed."], "on_the_method": {"known_error": "Twenty donors' levels were 0.13 eV from measured ones on average, but the eight deeper than 0.1 eV were 0.3 off and the worst 1.2."}}, "run_times": {"this_property": ["Our DFT code, r²SCAN single point (80 atoms, 16 k-points): 16 s on 16 vCPUs (AMD EPYC).", "Our DFT code, HSE06 single point (80 atoms, 4 k-points): 3.2 min on 32 vCPUs (AMD EPYC).", "Our DFT code, r²SCAN single point with band energies (80 atoms, 3×3×3 k-mesh, bands at 4 k-points): 24 s on 16 vCPUs (AMD EPYC).", "Our DFT code, r²SCAN DFPT Γ-point phonons, permittivity and Born charges with their ground state (80 atoms, 16 k-points, further k-points of its own for the field's response): 5.7 min on 16 vCPUs (AMD EPYC).", "pydefect, finite-size charge corrections, 17 runs: 2 to 3 s each on 4 vCPUs, summing to 36 s.", "Its runs, timed or not, include those on the perfect crystal, and the semilocal search for the defect's structures."]}}